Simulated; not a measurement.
{"formula": "CoSnF4", "space_group": "C2", "property": "band gap", "method": {"name": "HSE06, without phonons or spin–orbit coupling, but for the values that name the coupling", "program": "dft", "known_error": "In our tests on 44 magnetic insulators of 3d metals, HSE06 missed the measured gap, mostly an edge of absorption, by 0.7 eV on average, and was usually too wide."}, "notes": ["The least direct gap is taken within one spin.", "HSE06's band edges were sought on its k-mesh, at points where the ground state's bands lie at or near their edges, and where its own levels pointed to a narrower gap. So a place that symmetry doesn't fix is usually taken from those bands, and is only rough.", "Excitations within a partly filled d shell can absorb light far below this gap.", "That is with the moments along c, and is only an estimate, since a magnet's band edges may be other states in the two methods.", "Coordinates of k are in the reciprocal axes of the conventional cell.", "The remaining notes are on the crystal's structure and ground state.", "r²SCAN+U can choose the wrong magnetic order, or give one to a crystal that really has none."], "structure": {"cell": {"a": 13.467, "b": 5.591, "c": 4.905, "beta": 108.38}, "sites": [["Co", "2a", 0, 0, 0], ["Co", "2b", 0, 0.4687, 0.5], ["Sn", "4c", 0.2103, 0.6268, 0.2298], ["F", "4c", 0.0582, 0.7259, 0.2908], ["F", "4c", 0.0651, 0.2404, 0.2975], ["F", "4c", 0.1402, 0.4608, 0.8345], ["F", "4c", 0.1533, 0.9355, 0.9776]], "relaxed_in": "r²SCAN+U (U = 2.3 eV on Co)", "starting_structure": "a calculated one from the Alexandria database"}, "values": {"band_gap_eV": 4.19, "gap_type": "between opposite spins", "valence_top_at": "Γ", "conduction_bottom_at": "near k = (0.05, 0.33, −0.5)", "least_direct_gap_eV": 4.29, "least_direct_gap_at": "Γ", "band_gap_with_spin_orbit_eV": 4.17, "sizes_of_the_largest_moments_within_atomic_spheres_μB": {"Co": 2.63}}, "ground_state": {"method": "r²SCAN+U", "program": "dft", "energy_above_hull_meV_per_atom": 48, "band_gap_eV": 3.51, "band_gap_with_spin_orbit_eV": 3.49, "magnetic_order": "ferrimagnetic"}, "notes_on_the_results": {"notes": ["The valence top is in the spin of the positive moments, and the conduction bottom in the other.", "The gap with spin–orbit coupling is HSE06's, less the 0.02 eV that the coupling takes from the gap in r²SCAN+U on this structure.", "The remaining notes are on the crystal's structure and ground state.", "Its opposed Co moments are equal, as in an antiferromagnet, and it counts as ferrimagnetic only because no symmetry relates their sites."]}, "run_times": {"this_property": ["HSE06 single point with band energies (12 atoms, 32 k-points, bands at 5 k-points, spin-polarised): 47 s on 16 vCPUs (AMD EPYC)."]}}